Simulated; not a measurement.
{"formula": "Ti2AlC", "space_group": "P6_3/mmc", "property": "core-level shift in X-ray photoemission", "of": {"line": "Al 2p", "reference": "aluminium, in space group 225"}, "method": {"name": "r²SCAN without spin–orbit coupling, with a core electron lifted to the Fermi level on one atom in a supercell of 72 atoms, and the valence electrons relaxed (ΔSCF). Our own script subtracts the reference crystal's result", "program": "VASP 6.6.1", "known_error": "In our tests on 43 lines of metals it missed the measured shifts by 0.3 eV on average, and Pd's and Pt's in intermetallics were about 0.6 too high."}, "notes": ["A positive shift is a higher binding energy than the reference's. The initial-state part is from the level's depth in the ground state, and the screening part is positive where the hole is screened less well than in the reference. Satellites, vibrations and surfaces are left out.", "The level's depth is from the crystal's own cell, and the screening part from two runs of the supercell with the same settings, with the hole and without. There the hole's atom is a species of its own, and the others may have softer PAW files.", "The reference was calculated at its measured structure."], "values": {"binding_energy_from_the_fermi_level_eV": 71.8, "binding_energy_shift_eV": -0.9, "initial_state_part_eV": -1.03, "screening_part_eV": 0.13, "counted_from": "the Fermi level", "reference_counted_from": "the Fermi level"}, "structure": {"cell": {"a": 3.055, "c": 13.717}, "sites": [["Ti", "4f", "1/3", "2/3", 0.5834], ["Al", "2c", "1/3", "2/3", 0.25], ["C", "2a", 0, 0, 0]], "relaxed_in": "r²SCAN", "starting_structure": "a calculated one from the Materials Project"}, "ground_state": {"method": "r²SCAN", "program": "our DFT code", "energy_above_hull_meV_per_atom": 0, "magnetic_order": "none"}, "run_times": {"this_property": ["VASP, r²SCAN ground state with its core levels, 2 runs: 12 s (1 atom, 23×23×23 k-mesh) and 52 s (8 atoms, 1,024 k-points) on 16 vCPUs (AMD EPYC).", "VASP, r²SCAN ΔSCF core-level binding energy from a ground state and a core-hole run, 2 runs: 77 s (27 atoms, 4×4×4 k-mesh) and 15 min (72 atoms, 48 k-points) on 16 vCPUs (AMD EPYC).", "Together these used 4.6 vCPU-hours.", "Its runs, timed or not, include those on its reference."]}}